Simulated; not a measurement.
{"formula": "PdGa5", "space_group": "I4/mcm", "property": "electric field gradients and quadrupole couplings", "method": {"name": "r²SCAN", "program": "dft", "known_error": "In our tests on 74 crystals, 83 quadrupole couplings of various elements lay typically 10% from the measured ones, and within 25% four times in five, though small ones can be far off."}, "notes": ["The gradients are for atoms at rest. Vzz is the tensor's principal value of largest size. A coupling is the size of eQVzz/h, for the isotope's tabulated quadrupole moment Q (Stone, IAEA, INDC(NDS)-0833, 2021). A site's number counts its element's sites in the structure's order."], "caution": "Some of these results are doubtful; see the notes after them.", "values": {"sites": {"Pd": {"Vzz_1e21_V_per_m2": null}, "Ga1": {"Vzz_1e21_V_per_m2": -11.0, "asymmetry": 0.0, "Vzz_axis": "along c (towards a neighbouring Pd)", "isotope": "69Ga", "quadrupole_coupling_size_MHz": 45.5, "highest_NQR_line_MHz": 22.7}, "Ga2": {"Vzz_1e21_V_per_m2": 0.85, "asymmetry": 0.75, "Vzz_axis": "at 39° to its shortest bond (to Ga)", "isotope": "69Ga", "quadrupole_coupling_size_MHz": 3.52, "highest_NQR_line_MHz": 1.91}}}, "structure": {"cell": {"a": 6.434, "c": 9.916}, "sites": [["Pd", "4a", 0, 0, 0.25], ["Ga", "4c", 0, 0, 0], ["Ga", "16l", 0.1453, 0.6453, 0.1395]], "relaxed_in": "r²SCAN", "starting_structure": "a measured one from the Crystallography Open Database"}, "ground_state": {"method": "r²SCAN", "program": "dft", "energy_above_hull_meV_per_atom": 12, "magnetic_order": "none"}, "notes_on_the_results": {"notes": ["In 10²¹ V/m², Vzz comes out as +0.94 (asymmetry 0.00) at Pd. That isn't given as a value, since it changes much with the k-points.", "At Ga2, a coarser mesh of k-points changes the gradient by 17%.", "By Löwdin's projections, Ga1's p orbital along the axis of Vzz holds 0.80 electrons, and the two across it 0.60 each on average; Ga2's p orbital along the axis of Vzz holds 0.62 electrons, and the two across it 0.66 each on average. These counts move charge from anions to cations, so they compare only between sites with like neighbours, and to about 0.03 electron. In our tests such counts followed large changes of a gradient, but not always those of about 10%."]}, "run_times": {"this_property": ["r²SCAN single point with electric field gradients (12 atoms, 10×10×10 k-mesh): 9 s on 16 vCPUs (AMD EPYC).", "r²SCAN single point with electric field gradients (12 atoms, 432 k-points): 17 s on 4 vCPUs (AMD EPYC).", "r²SCAN single point (12 atoms, 432 k-points): 22 s on 4 vCPUs (AMD EPYC).", "Together these used 5.0 vCPU-minutes."]}}